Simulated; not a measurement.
{"formula": "Hf3FeRu4", "space_group": "P4/mmm", "property": "electric field gradients and quadrupole couplings", "method": {"name": "r²SCAN", "program": "dft", "known_error": "In our tests on 74 crystals, none a known magnet or with a U, 83 quadrupole couplings lay typically 10% from the measured ones, but small ones can be far off, and in four salts with nearly degenerate d orbitals Fe's Mössbauer splittings were mostly 1.6 to 3 times too large."}, "notes": ["Spin–orbit coupling is left out, which can move the gradients at and beside Hf. In our tests it moved some heavy elements' by next to nothing, and Bi's in Bi₂Se₃ by over half.", "The gradients are those of the magnetic state, whose order, uneven filling of the orbitals or slight distortion can give a site a gradient or an asymmetry that the structure's symmetry forbids.", "The remaining notes are on the crystal's structure and ground state.", "r²SCAN puts the magnetic metals Cr, Fe and Co too low in energy beside many of their compounds, so one that has been made can seem unstable, most of all where that element is among its competing phases.", "r²SCAN can give a metal moments that are too large, or that the real one lacks, and can choose the wrong order."], "caution": "Some of these results are doubtful; see the notes after them.", "structure": {"cell": {"a": 3.193, "c": 12.546}, "sites": [["Hf", "1a", 0, 0, 0], ["Hf", "2g", 0, 0, 0.2612], ["Fe", "1b", 0, 0, 0.5], ["Ru", "2h", 0.5, 0.5, 0.1286], ["Ru", "2h", 0.5, 0.5, 0.3861]], "relaxed_in": "r²SCAN", "starting_structure": "a calculated one from the Alexandria database"}, "values": {"sites": null}, "ground_state": {"method": "r²SCAN", "program": "dft", "energy_above_hull_meV_per_atom": 36, "magnetic_order": "ferromagnetic", "kind_of_order_is_decided_in_this_method": false}, "notes_on_the_results": {"notes": ["The gradients are for atoms at rest. Vzz is the tensor's principal value of largest size, in 10²¹ V/m², and η its asymmetry. C_Q is the size of eQVzz/h, for ¹⁷⁷Hf, which has spin 7/2 and Q = +3370 mb (Stone, IAEA, INDC(NDS)-0833, 2021). A site's number counts its element's sites in the structure's order. None is given as a value, since a gradient at Hf didn't settle.", "The gradient at Hf1 didn't settle, since its Vzz of about −0.33 changes by 0.08 on a coarser mesh of k-points.", "The gradient at Hf2 didn't settle, since its Vzz of about +0.11 changes by 0.09 on a coarser mesh of k-points.", "Vzz at other sites: Fe −1.20, Ru1 +1.11, Ru2 −1.98.", "At another element's site that isn't called unsure, a coarser mesh of k-points may change the gradient by up to a quarter, or by 0.04 × 10²¹ V/m² where it is small.", "The remaining notes are on the crystal's structure and ground state.", "The magnetic order is undecided, since the lowest states are too close to rank with confidence."]}, "run_times": {"this_property": ["r²SCAN single point with electric field gradients, 2 runs (8 atoms, spin-polarised): 40 s (1,452 k-points) and 63 s (3,240 k-points) on 16 vCPUs (AMD EPYC)."]}}